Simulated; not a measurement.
{"material": "amorphous Si₀.₈B₀.₂O₀.₇₆N₀.₇₆ on GaN", "family": "amorphous insulators on GaN and silicon carbide", "design": {"channel": "GaN", "host": "Si", "guest": "B", "share": 0.2, "nitrogen": 0.5}, "what": "one periodic stack of amorphous Si₀.₈B₀.₂O₀.₇₆N₀.₇₆ and GaN(0001), with two interfaces", "formula": "Ga120B11H18N165O46Si44", "method": "Quenched from the melt with the learned potential PET-MAD, and partly relaxed in r²SCAN with the channel's inner planes held. The barriers use this stack's line-up, HSE06 edges for the channel, and dielectric-dependent PBE0 edges for the vibrating glass. The channel is two mirrored halves, whose backs are capped with hydrogen and face each other across a gap.", "check_against_measurements": {"summary": "Barriers for holes were compared with 18 photoemission values from three groups, mostly of simple oxides on GaN. A change of insulator within one group's values was 0.63 eV off, against 1.03 eV for predicting no change, but among the metal oxides alone it was hardly better than predicting no change. Barriers for electrons failed the same check (1.6 eV off, no better than no change), and oxynitrides, the interface's own dipole and the other properties are unchecked.", "properties": {"barrier for holes": {"bar": "missed, with an error in a change of 0.63 eV, where 0.5 was allowed and predicting no change gives 1.03", "least_change_taken_as_resolved": "0.65 eV"}}, "failed": {"barrier for electrons": "an error in a change of 1.63 eV, against a bar of 0.50 and 1.60 for predicting no change"}}, "known_limit": "Against 12 measured cases on GaN and SiC, ten of this method's conduction edges were within about 0.8 eV, as often high as low. MgO's was about 3 eV too low, and that of an oxide of Al and Ti 1.5 eV too high. So a change in the barrier for electrons between insulators was no better than predicting none.", "caveats": ["By our own rule, a cell is partly crystallised if its cations' strongest Bragg peak is over half a perfect crystal's. Glassy ones have 0.15 to 0.4 of it, and some lie between.", "The hybrid's gaps of these glasses can miss those of real films by about 2 eV either way. Silica's is 9.9 eV against a measured 8.9 (Afanas'ev and Stesmans, 2000), and MgO's barriers on GaN are 2.3 eV for holes and 0.1 for electrons, against a measured 1.2 and 2.8 (Supardan and colleagues, 2019)."], "against_photoemission": "This very pair wasn't compared. In the check's SiO₂ on GaN, the barrier for holes is within 0.1 eV of the median of 2 series of measurements (whose values span 1.2 eV). In the check's Si₃N₄ on GaN, the barrier for holes is 0.53 eV above one group's measured value. Nitrogen moves the valence edge, and this design may miss by another amount.", "quench_ps": 13.8, "partly_crystallised": false, "strongest_bragg_peak_of_the_cations": 0.202, "barriers_ev": {"electrons": 4.02, "holes": -0.476}, "r2scan_gap_at_one_k_point_ev": 0.049, "largest_force_left_ev_angstrom": 0.126, "structure_from_learned_potential": {"lattice_angstrom": [[9.567, 5.524, 0.0], [-9.567, 5.524, 0.0], [0.0, 0.0, 48.253]], "sites_fractional": [["Ga", 0.0032, 0.508, 0.5835], ["Ga", 0.1725, 0.8359, 0.5802], ["Ga", 0.0001, 0.9985, 0.5818], ["Ga", 0.1665, 0.3365, 0.5837], ["Ga", 0.3297, 0.6677, 0.5835], ["Ga", 0.3289, 0.1675, 0.5847], ["Ga", 0.4982, 0.5049, 0.579], ["Ga", 0.6656, 0.8328, 0.573], ["Ga", 0.4993, 0.0069, 0.5784], ["Ga", 0.674, 0.3432, 0.5832], ["Ga", 0.8379, 0.6722, 0.5819], ["Ga", 0.8233, 0.1573, 0.5849], ["N", 0.1686, 0.667, 0.5668], ["N", 0.3348, 0.0085, 0.5664], ["N", 0.1639, 0.1685, 0.5699], ["N", 0.3292, 0.5014, 0.5676], ["N", 0.4981, 0.8355, 0.5691], ["N", 0.4998, 0.3346, 0.5703], ["N", 0.6696, 0.6683, 0.5661], ["N", 0.8334, 0.0018, 0.5677], ["N", 0.6694, 0.1728, 0.5683], ["N", 0.8366, 0.5069, 0.5686], ["N", 0.0036, 0.8353, 0.5683], ["N", 0.993, 0.3298, 0.572], ["Ga", 0.1667, 0.6663, 0.5274], ["Ga", 0.3326, 0.0014, 0.527], ["Ga", 0.1675, 0.1676, 0.5286], ["Ga", 0.3318, 0.5, 0.5277], ["Ga", 0.4967, 0.8326, 0.5268], ["Ga", 0.4996, 0.3317, 0.5286], ["Ga", 0.6673, 0.6648, 0.5259], ["Ga", 0.8359, 0.0031, 0.5268], ["Ga", 0.6683, 0.1686, 0.5278], ["Ga", 0.8342, 0.5008, 0.5281], ["Ga", 0.0007, 0.8333, 0.5277], ["Ga", 0.9993, 0.3333, 0.5294], ["N", 0.0, 0.5, 0.5144], ["N", 0.1667, 0.8333, 0.5144], ["N", 0.0, 0.0, 0.5144], ["N", 0.1667, 0.3333, 0.5144], ["N", 0.3333, 0.6667, 0.5144], ["N", 0.3333, 0.1667, 0.5144], ["N", 0.5, 0.5, 0.5144], ["N", 0.6667, 0.8333, 0.5144], ["N", 0.5, 0.0, 0.5144], ["N", 0.6667, 0.3333, 0.5144], ["N", 0.8333, 0.6667, 0.5144], ["N", 0.8333, 0.1667, 0.5144], ["Ga", 0.0, 0.5, 0.4738], ["Ga", 0.1667, 0.8333, 0.4738], ["Ga", 0.0, 0.0, 0.4738], ["Ga", 0.1667, 0.3333, 0.4738], ["Ga", 0.3333, 0.6667, 0.4738], ["Ga", 0.3333, 0.1667, 0.4738], ["Ga", 0.5, 0.5, 0.4738], ["Ga", 0.6667, 0.8333, 0.4738], ["Ga", 0.5, 0.0, 0.4738], ["Ga", 0.6667, 0.3333, 0.4738], ["Ga", 0.8333, 0.6667, 0.4738], ["Ga", 0.8333, 0.1667, 0.4738], ["N", 0.1667, 0.6667, 0.4606], ["N", 0.3333, 1.0, 0.4606], ["N", 0.1667, 0.1667, 0.4606], ["N", 0.3333, 0.5, 0.4606], ["N", 0.5, 0.8333, 0.4606], ["N", 0.5, 0.3333, 0.4606], ["N", 0.6667, 0.6667, 0.4606], ["N", 0.8333, 1.0, 0.4606], ["N", 0.6667, 0.1667, 0.4606], ["N", 0.8333, 0.5, 0.4606], ["N", 0.0, 0.8333, 0.4606], ["N", 1.0, 0.3333, 0.4606], ["Ga", 0.1667, 0.6667, 0.42], ["Ga", 0.3333, 1.0, 0.42], ["Ga", 0.1667, 0.1667, 0.42], ["Ga", 0.3333, 0.5, 0.42], ["Ga", 0.5, 0.8333, 0.42], ["Ga", 0.5, 0.3333, 0.42], ["Ga", 0.6667, 0.6667, 0.42], ["Ga", 0.8333, 1.0, 0.42], ["Ga", 0.6667, 0.1667, 0.42], ["Ga", 0.8333, 0.5, 0.42], ["Ga", 0.0, 0.8333, 0.42], ["Ga", 1.0, 0.3333, 0.42], ["N", 0.0, 0.5, 0.4067], ["N", 0.1667, 0.8333, 0.4067], ["N", 0.0, 0.0, 0.4067], ["N", 0.1667, 0.3333, 0.4067], ["N", 0.3333, 0.6667, 0.4067], ["N", 0.3333, 0.1667, 0.4067], ["N", 0.5, 0.5, 0.4067], ["N", 0.6667, 0.8333, 0.4067], ["N", 0.5, 0.0, 0.4067], ["N", 0.6667, 0.3333, 0.4067], ["N", 0.8333, 0.6667, 0.4067], ["N", 0.8333, 0.1667, 0.4067], ["Ga", 0.0, 0.5, 0.3662], ["Ga", 0.1667, 0.8333, 0.3662], ["Ga", 0.0, 0.0, 0.3662], ["Ga", 0.1667, 0.3333, 0.3662], ["Ga", 0.3333, 0.6667, 0.3662], ["Ga", 0.3333, 0.1667, 0.3662], ["Ga", 0.5, 0.5, 0.3662], ["Ga", 0.6667, 0.8333, 0.3662], ["Ga", 0.5, 0.0, 0.3662], ["Ga", 0.6667, 0.3333, 0.3662], ["Ga", 0.8333, 0.6667, 0.3662], ["Ga", 0.8333, 0.1667, 0.3662], ["N", 0.1667, 0.6667, 0.3529], ["N", 0.3333, 1.0, 0.3529], ["N", 0.1667, 0.1667, 0.3529], ["N", 0.3333, 0.5, 0.3529], ["N", 0.5, 0.8333, 0.3529], ["N", 0.5, 0.3333, 0.3529], ["N", 0.6667, 0.6667, 0.3529], ["N", 0.8333, 1.0, 0.3529], ["N", 0.6667, 0.1667, 0.3529], ["N", 0.8333, 0.5, 0.3529], ["N", 0.0, 0.8333, 0.3529], ["N", 1.0, 0.3333, 0.3529], ["H", 0.3333, 1.0, 0.3318], ["H", 0.1667, 0.1667, 0.3318], ["H", 0.3333, 0.5, 0.3318], ["H", 0.5, 0.8333, 0.3318], ["H", 0.6667, 0.6667, 0.3318], ["H", 0.6667, 0.1667, 0.3318], ["H", 0.8333, 0.5, 0.3318], ["H", 0.0, 0.8333, 0.3318], ["H", 1.0, 0.3333, 0.3318], ["Ga", 0.0066, 0.5043, 0.0008], ["Ga", 0.1554, 0.8254, 0.0034], ["Ga", 0.9966, 0.9928, 0.0021], ["Ga", 0.1585, 0.3258, 0.9989], ["Ga", 0.3345, 0.6716, 0.0035], ["Ga", 0.3306, 0.1655, 0.9994], ["Ga", 0.5062, 0.5013, 0.0005], ["Ga", 0.6599, 0.8302, 0.0013], ["Ga", 0.4813, 0.9734, 0.0013], ["Ga", 0.6734, 0.3357, 0.9956], ["Ga", 0.8297, 0.6663, 0.0023], ["Ga", 0.8294, 0.1635, 0.0056], ["N", 0.1655, 0.663, 0.0163], ["N", 0.328, 0.9974, 0.0121], ["N", 0.1662, 0.165, 0.0136], ["N", 0.3312, 0.4962, 0.0106], ["N", 0.5014, 0.8304, 0.0177], ["N", 0.5025, 0.3283, 0.0111], ["N", 0.6656, 0.6687, 0.0149], ["N", 0.8304, 0.9975, 0.0131], ["N", 0.6555, 0.1567, 0.0093], ["N", 0.835, 0.4989, 0.0122], ["N", 0.9925, 0.8291, 0.0163], ["N", 0.9953, 0.3324, 0.0135], ["Ga", 0.1664, 0.666, 0.0556], ["Ga", 0.3326, 0.0002, 0.054], ["Ga", 0.1671, 0.1667, 0.054], ["Ga", 0.3334, 0.4993, 0.0533], ["Ga", 0.5006, 0.8333, 0.0564], ["Ga", 0.5006, 0.3325, 0.053], ["Ga", 0.6667, 0.6673, 0.0547], ["Ga", 0.8328, 0.998, 0.0547], ["Ga", 0.664, 0.1662, 0.0536], ["Ga", 0.8337, 0.5, 0.0536], ["Ga", 0.9988, 0.8326, 0.0555], ["Ga", 0.0012, 0.3348, 0.0547], ["N", 0.0, 0.5, 0.0671], ["N", 0.1667, 0.8333, 0.0671], ["N", 0.0, 0.0, 0.0671], ["N", 0.1667, 0.3333, 0.0671], ["N", 0.3333, 0.6667, 0.0671], ["N", 0.3333, 0.1667, 0.0671], ["N", 0.5, 0.5, 0.0671], ["N", 0.6667, 0.8333, 0.0671], ["N", 0.5, 0.0, 0.0671], ["N", 0.6667, 0.3333, 0.0671], ["N", 0.8333, 0.6667, 0.0671], ["N", 0.8333, 0.1667, 0.0671], ["Ga", 0.0, 0.5, 0.1076], ["Ga", 0.1667, 0.8333, 0.1076], ["Ga", 0.0, 0.0, 0.1076], ["Ga", 0.1667, 0.3333, 0.1076], ["Ga", 0.3333, 0.6667, 0.1076], ["Ga", 0.3333, 0.1667, 0.1076], ["Ga", 0.5, 0.5, 0.1076], ["Ga", 0.6667, 0.8333, 0.1076], ["Ga", 0.5, 0.0, 0.1076], ["Ga", 0.6667, 0.3333, 0.1076], ["Ga", 0.8333, 0.6667, 0.1076], ["Ga", 0.8333, 0.1667, 0.1076], ["N", 0.1667, 0.6667, 0.1209], ["N", 0.3333, 1.0, 0.1209], ["N", 0.1667, 0.1667, 0.1209], ["N", 0.3333, 0.5, 0.1209], ["N", 0.5, 0.8333, 0.1209], ["N", 0.5, 0.3333, 0.1209], ["N", 0.6667, 0.6667, 0.1209], ["N", 0.8333, 1.0, 0.1209], ["N", 0.6667, 0.1667, 0.1209], ["N", 0.8333, 0.5, 0.1209], ["N", 0.0, 0.8333, 0.1209], ["N", 1.0, 0.3333, 0.1209], ["Ga", 0.1667, 0.6667, 0.1615], ["Ga", 0.3333, 1.0, 0.1615], ["Ga", 0.1667, 0.1667, 0.1615], ["Ga", 0.3333, 0.5, 0.1615], ["Ga", 0.5, 0.8333, 0.1615], ["Ga", 0.5, 0.3333, 0.1615], ["Ga", 0.6667, 0.6667, 0.1615], ["Ga", 0.8333, 1.0, 0.1615], ["Ga", 0.6667, 0.1667, 0.1615], ["Ga", 0.8333, 0.5, 0.1615], ["Ga", 0.0, 0.8333, 0.1615], ["Ga", 1.0, 0.3333, 0.1615], ["N", 0.0, 0.5, 0.1747], ["N", 0.1667, 0.8333, 0.1747], ["N", 0.0, 0.0, 0.1747], ["N", 0.1667, 0.3333, 0.1747], ["N", 0.3333, 0.6667, 0.1747], ["N", 0.3333, 0.1667, 0.1747], ["N", 0.5, 0.5, 0.1747], ["N", 0.6667, 0.8333, 0.1747], ["N", 0.5, 0.0, 0.1747], ["N", 0.6667, 0.3333, 0.1747], ["N", 0.8333, 0.6667, 0.1747], ["N", 0.8333, 0.1667, 0.1747], ["Ga", 0.0, 0.5, 0.2153], ["Ga", 0.1667, 0.8333, 0.2153], ["Ga", 0.0, 0.0, 0.2153], ["Ga", 0.1667, 0.3333, 0.2153], ["Ga", 0.3333, 0.6667, 0.2153], ["Ga", 0.3333, 0.1667, 0.2153], ["Ga", 0.5, 0.5, 0.2153], ["Ga", 0.6667, 0.8333, 0.2153], ["Ga", 0.5, 0.0, 0.2153], ["Ga", 0.6667, 0.3333, 0.2153], ["Ga", 0.8333, 0.6667, 0.2153], ["Ga", 0.8333, 0.1667, 0.2153], ["N", 0.1667, 0.6667, 0.2286], ["N", 0.3333, 1.0, 0.2286], ["N", 0.1667, 0.1667, 0.2286], ["N", 0.3333, 0.5, 0.2286], ["N", 0.5, 0.8333, 0.2286], ["N", 0.5, 0.3333, 0.2286], ["N", 0.6667, 0.6667, 0.2286], ["N", 0.8333, 1.0, 0.2286], ["N", 0.6667, 0.1667, 0.2286], ["N", 0.8333, 0.5, 0.2286], ["N", 0.0, 0.8333, 0.2286], ["N", 1.0, 0.3333, 0.2286], ["H", 0.3333, 1.0, 0.2497], ["H", 0.1667, 0.1667, 0.2497], ["H", 0.3333, 0.5, 0.2497], ["H", 0.5, 0.8333, 0.2497], ["H", 0.6667, 0.6667, 0.2497], ["H", 0.6667, 0.1667, 0.2497], ["H", 0.8333, 0.5, 0.2497], ["H", 0.0, 0.8333, 0.2497], ["H", 1.0, 0.3333, 0.2497], ["N", 0.3165, 0.6521, 0.6238], ["Si", 0.4498, 0.959, 0.6859], ["B", 0.6495, 0.6112, 0.8519], ["N", 0.135, 0.6746, 0.8198], ["B", 0.1682, 0.5549, 0.7274], ["O", 0.7226, 0.8341, 0.6422], ["N", 0.1324, 0.2435, 0.8731], ["O", 0.8628, 0.3271, 0.7926], ["N", 0.3133, 0.4393, 0.8381], ["O", 0.1085, 0.5213, 0.9633], ["O", 0.6547, 0.3204, 0.7156], ["N", 0.7285, 0.1661, 0.8388], ["N", 0.0378, 0.6951, 0.8704], ["Si", 0.553, 0.3902, 0.794], ["Si", 0.2395, 0.32, 0.9008], ["N", 0.6567, 0.2247, 0.6664], ["Si", 0.196, 0.7042, 0.9531], ["O", 0.5625, 0.0592, 0.7098], ["Si", 0.1864, 0.6921, 0.632], ["Si", 0.0747, 0.3841, 0.9407], ["Si", 0.7289, 0.398, 0.6566], ["O", 0.2825, 0.0389, 0.8277], ["Si", 0.0676, 0.9235, 0.7746], ["O", 0.8222, 0.694, 0.9624], ["O", 0.2417, 0.6304, 0.7504], ["N", 0.5436, 0.9187, 0.6644], ["O", 0.7427, 0.3669, 0.9598], ["N", 0.788, 0.6246, 0.844], ["B", 0.4724, 0.7667, 0.955], ["O", 0.2923, 0.1682, 0.9584], ["Si", 0.3356, 0.4371, 0.731], ["N", 0.0963, 0.7642, 0.9674], ["N", 0.9742, 0.9248, 0.8641], ["N", 0.8077, 0.6977, 0.6206], ["N", 0.8033, 0.588, 0.7198], ["O", 0.1258, 0.4978, 0.8632], ["O", 0.4894, 0.0474, 0.6181], ["Si", 0.63, 0.4501, 0.7261], ["Si", 0.3916, 0.6888, 0.7669], ["Si", 0.9931, 0.8184, 0.9497], ["O", 0.0315, 0.827, 0.8047], ["Si", 0.1019, 0.0717, 0.8766], ["O", 0.2567, 0.0839, 0.8742], ["Si", 0.3513, 0.5248, 0.6326], ["N", 0.741, 0.089, 0.623], ["Si", 0.031, 0.2718, 0.7006], ["Si", 0.9396, 0.7664, 0.8577], ["N", 0.512, 0.0872, 0.7992], ["N", 0.478, 0.4386, 0.7111], ["N", 0.093, 0.2645, 0.9615], ["O", 0.6948, 0.9113, 0.8745], ["N", 0.5753, 0.6802, 0.842], ["B", 0.5262, 0.5343, 0.7683], ["Si", 0.3511, 0.0794, 0.7963], ["Si", 0.4636, 0.4245, 0.6762], ["O", 0.9198, 0.5492, 0.92], ["N", 0.5275, 0.5276, 0.798], ["O", 0.8549, 0.2318, 0.7057], ["O", 0.1579, 0.7149, 0.6638], ["O", 0.6378, 0.093, 0.8921], ["O", 0.4062, 0.6851, 0.8823], ["Si", 0.6486, 0.5921, 0.6338], ["Si", 0.9005, 0.5056, 0.7129], ["N", 0.0803, 0.851, 0.7063], ["O", 0.881, 0.4111, 0.7418], ["O", 0.3771, 0.6526, 0.8005], ["Si", 0.3359, 0.18, 0.9234], ["B", 0.0903, 0.7525, 0.8095], ["N", 0.1612, 0.1412, 0.9158], ["O", 0.1202, 0.0397, 0.668], ["O", 0.3279, 0.834, 0.7042], ["N", 0.6631, 0.3426, 0.9053], ["Si", 0.2814, 0.1078, 0.6569], ["O", 0.5768, 0.5175, 0.9657], ["O", 0.4309, 0.678, 0.9332], ["O", 0.9123, 0.3215, 0.9303], ["O", 0.5096, 0.9028, 0.8491], ["N", 0.0439, 0.2804, 0.6664], ["O", 0.5853, 0.514, 0.8727], ["O", 0.36, 0.2651, 0.6683], ["Si", 0.5409, 0.7823, 0.8622], ["Si", 0.8069, 0.3916, 0.9284], ["Si", 0.6578, 0.0295, 0.8625], ["O", 0.24, 0.9704, 0.7746], ["Si", 0.5861, 0.4487, 0.9022], ["O", 0.941, 0.961, 0.6183], ["N", 0.2413, 0.8507, 0.6166], ["Si", 0.5952, 0.1953, 0.8278], ["O", 0.6806, 0.5839, 0.9221], ["Si", 0.5537, 0.177, 0.892], ["O", 0.0108, 0.2894, 0.8301], ["Si", 0.6675, 0.9471, 0.6439], ["N", 0.0288, 0.826, 0.9171], ["O", 0.9931, 0.2547, 0.7568], ["N", 0.0506, 0.0593, 0.7745], ["N", 0.7105, 0.3401, 0.6218], ["N", 0.6528, 0.3729, 0.8203], ["B", 0.1161, 0.3121, 0.6442], ["O", 0.0375, 0.5713, 0.6194], ["O", 0.9577, 0.7932, 0.7555], ["O", 0.6046, 0.8237, 0.9652], ["N", 0.1814, 0.4364, 0.7168], ["N", 0.5937, 0.4514, 0.7602], ["Si", 0.1145, 0.129, 0.9501], ["O", 0.2562, 0.2997, 0.751], ["Si", 0.4319, 0.5679, 0.8194], ["N", 0.8868, 0.455, 0.8403], ["O", 0.3945, 0.5173, 0.6651], ["N", 0.2, 0.6927, 0.918], ["Si", 0.0877, 0.1784, 0.7509], ["N", 0.0099, 0.9715, 0.9637], ["Si", 0.047, 0.695, 0.9055], ["N", 0.0779, 0.6037, 0.7144], ["B", 0.3407, 0.0931, 0.8526], ["O", 0.8616, 0.4693, 0.6786], ["B", 0.3382, 0.9937, 0.6209], ["O", 0.3581, 0.0261, 0.6709], ["O", 0.7115, 0.1388, 0.7592], ["Si", 0.6464, 0.1694, 0.6329], ["N", 0.4074, 0.3448, 0.9097], ["N", 0.6304, 0.4864, 0.6607], ["B", 0.8362, 0.8389, 0.6263], ["Si", 0.308, 0.6261, 0.9091], ["N", 0.0578, 0.1397, 0.7148], ["N", 0.3607, 0.7822, 0.9695], ["Si", 0.8655, 0.283, 0.7606], ["N", 0.2088, 0.3627, 0.6227], ["N", 0.4893, 0.1598, 0.8581], ["B", 0.7782, 0.4874, 0.8346], ["N", 0.2085, 0.4439, 0.9162], ["N", 0.504, 0.5528, 0.6169], ["Si", 0.5706, 0.0198, 0.7733], ["Si", 0.8775, 0.307, 0.8249], ["B", 0.6883, 0.5984, 0.9499], ["O", 0.8753, 0.8726, 0.7072], ["Si", 0.9168, 0.7634, 0.7227], ["Si", 0.1537, 0.3723, 0.8484], ["N", 0.3019, 0.1026, 0.6223], ["N", 0.4453, 0.5786, 0.7521], ["Si", 0.1626, 0.7591, 0.6961], ["N", 0.4944, 0.8608, 0.7653], ["Si", 0.6934, 0.2072, 0.7001], ["Si", 0.0566, 0.5818, 0.8482], ["O", 0.4261, 0.1066, 0.9161], ["O", 0.4041, 0.2438, 0.7941], ["Si", 0.0411, 0.9884, 0.6979]]}, "structure_after_r2scan": {"lattice_angstrom": [[9.567, 5.524, 0.0], [-9.567, 5.524, 0.0], [0.0, 0.0, 48.253]], "sites_fractional": [["Ga", 0.0043, 0.5072, 0.5832], ["Ga", 0.1747, 0.835, 0.5802], ["Ga", 0.0027, 0.998, 0.5813], ["Ga", 0.1697, 0.3362, 0.5837], ["Ga", 0.3305, 0.6658, 0.5835], ["Ga", 0.3308, 0.1658, 0.5849], ["Ga", 0.5008, 0.5054, 0.5792], ["Ga", 0.6673, 0.8319, 0.5741], ["Ga", 0.5008, 0.0056, 0.5786], ["Ga", 0.6754, 0.341, 0.5833], ["Ga", 0.8402, 0.6714, 0.5816], ["Ga", 0.8257, 0.1569, 0.585], ["N", 0.1704, 0.6666, 0.5666], ["N", 0.3367, 0.0077, 0.5663], ["N", 0.1666, 0.168, 0.5696], ["N", 0.3316, 0.5011, 0.5674], ["N", 0.4995, 0.8344, 0.569], ["N", 0.5014, 0.3342, 0.5702], ["N", 0.6719, 0.6684, 0.5658], ["N", 0.8354, 0.0009, 0.5677], ["N", 0.6709, 0.1711, 0.5682], ["N", 0.8376, 0.5054, 0.5684], ["N", 0.006, 0.8346, 0.568], ["N", 0.9959, 0.3299, 0.5718], ["Ga", 0.1669, 0.6663, 0.5275], ["Ga", 0.3329, 0.0015, 0.5271], ["Ga", 0.1678, 0.1676, 0.5287], ["Ga", 0.332, 0.5, 0.5278], ["Ga", 0.4971, 0.8325, 0.5272], ["Ga", 0.4998, 0.3316, 0.529], ["Ga", 0.6676, 0.6652, 0.5261], ["Ga", 0.8357, 0.0028, 0.5271], ["Ga", 0.6684, 0.1685, 0.528], ["Ga", 0.8342, 0.5006, 0.5282], ["Ga", 0.0009, 0.8331, 0.5278], ["Ga", 0.9995, 0.3331, 0.5297], ["N", 0.0, 0.5, 0.5144], ["N", 0.1667, 0.8333, 0.5144], ["N", 0.0, 0.0, 0.5144], ["N", 0.1667, 0.3333, 0.5144], ["N", 0.3333, 0.6667, 0.5144], ["N", 0.3333, 0.1667, 0.5144], ["N", 0.5, 0.5, 0.5144], ["N", 0.6667, 0.8333, 0.5144], ["N", 0.5, 0.0, 0.5144], ["N", 0.6667, 0.3333, 0.5144], ["N", 0.8333, 0.6667, 0.5144], ["N", 0.8333, 0.1667, 0.5144], ["Ga", 0.0, 0.5, 0.4738], ["Ga", 0.1667, 0.8333, 0.4738], ["Ga", 0.0, 0.0, 0.4738], ["Ga", 0.1667, 0.3333, 0.4738], ["Ga", 0.3333, 0.6667, 0.4738], ["Ga", 0.3333, 0.1667, 0.4738], ["Ga", 0.5, 0.5, 0.4738], ["Ga", 0.6667, 0.8333, 0.4738], ["Ga", 0.5, 0.0, 0.4738], ["Ga", 0.6667, 0.3333, 0.4738], ["Ga", 0.8333, 0.6667, 0.4738], ["Ga", 0.8333, 0.1667, 0.4738], ["N", 0.1667, 0.6667, 0.4606], ["N", 0.3333, 1.0, 0.4606], ["N", 0.1667, 0.1667, 0.4606], ["N", 0.3333, 0.5, 0.4606], ["N", 0.5, 0.8333, 0.4606], ["N", 0.5, 0.3333, 0.4606], ["N", 0.6667, 0.6667, 0.4606], ["N", 0.8333, 1.0, 0.4606], ["N", 0.6667, 0.1667, 0.4606], ["N", 0.8333, 0.5, 0.4606], ["N", 0.0, 0.8333, 0.4606], ["N", 1.0, 0.3333, 0.4606], ["Ga", 0.1667, 0.6667, 0.42], ["Ga", 0.3333, 1.0, 0.42], ["Ga", 0.1667, 0.1667, 0.42], ["Ga", 0.3333, 0.5, 0.42], ["Ga", 0.5, 0.8333, 0.42], ["Ga", 0.5, 0.3333, 0.42], ["Ga", 0.6667, 0.6667, 0.42], ["Ga", 0.8333, 1.0, 0.42], ["Ga", 0.6667, 0.1667, 0.42], ["Ga", 0.8333, 0.5, 0.42], ["Ga", 0.0, 0.8333, 0.42], ["Ga", 1.0, 0.3333, 0.42], ["N", 0.0, 0.5, 0.4067], ["N", 0.1667, 0.8333, 0.4067], ["N", 0.0, 0.0, 0.4067], ["N", 0.1667, 0.3333, 0.4067], ["N", 0.3333, 0.6667, 0.4067], ["N", 0.3333, 0.1667, 0.4067], ["N", 0.5, 0.5, 0.4067], ["N", 0.6667, 0.8333, 0.4067], ["N", 0.5, 0.0, 0.4067], ["N", 0.6667, 0.3333, 0.4067], ["N", 0.8333, 0.6667, 0.4067], ["N", 0.8333, 0.1667, 0.4067], ["Ga", 0.0, 0.5, 0.3662], ["Ga", 0.1667, 0.8333, 0.3662], ["Ga", 0.0, 0.0, 0.3662], ["Ga", 0.1667, 0.3333, 0.3662], ["Ga", 0.3333, 0.6667, 0.3662], ["Ga", 0.3333, 0.1667, 0.3662], ["Ga", 0.5, 0.5, 0.3662], ["Ga", 0.6667, 0.8333, 0.3662], ["Ga", 0.5, 0.0, 0.3662], ["Ga", 0.6667, 0.3333, 0.3662], ["Ga", 0.8333, 0.6667, 0.3662], ["Ga", 0.8333, 0.1667, 0.3662], ["N", 0.1667, 0.6667, 0.3529], ["N", 0.3333, 1.0, 0.3529], ["N", 0.1667, 0.1667, 0.3529], ["N", 0.3333, 0.5, 0.3529], ["N", 0.5, 0.8333, 0.3529], ["N", 0.5, 0.3333, 0.3529], ["N", 0.6667, 0.6667, 0.3529], ["N", 0.8333, 1.0, 0.3529], ["N", 0.6667, 0.1667, 0.3529], ["N", 0.8333, 0.5, 0.3529], ["N", 0.0, 0.8333, 0.3529], ["N", 1.0, 0.3333, 0.3529], ["H", 0.3333, 1.0, 0.3318], ["H", 0.1667, 0.1667, 0.3318], ["H", 0.3333, 0.5, 0.3318], ["H", 0.5, 0.8333, 0.3318], ["H", 0.6667, 0.6667, 0.3318], ["H", 0.6667, 0.1667, 0.3318], ["H", 0.8333, 0.5, 0.3318], ["H", 0.0, 0.8333, 0.3318], ["H", 1.0, 0.3333, 0.3318], ["Ga", 0.0064, 0.5052, 0.9998], ["Ga", 0.1564, 0.8262, 0.0023], ["Ga", 0.9968, 0.9935, 0.0011], ["Ga", 0.1586, 0.3271, 0.9981], ["Ga", 0.3347, 0.6737, 0.0023], ["Ga", 0.3313, 0.1674, 0.9988], ["Ga", 0.5071, 0.503, 0.9996], ["Ga", 0.6586, 0.8302, 0.0005], ["Ga", 0.4861, 0.9815, 0.0006], ["Ga", 0.6746, 0.3383, 0.9948], ["Ga", 0.8303, 0.6681, 0.0016], ["Ga", 0.8317, 0.1655, 0.0032], ["N", 0.1656, 0.6639, 0.0158], ["N", 0.3283, 0.9988, 0.0118], ["N", 0.1662, 0.1662, 0.0132], ["N", 0.3321, 0.4978, 0.0103], ["N", 0.5012, 0.8335, 0.0169], ["N", 0.5031, 0.3302, 0.011], ["N", 0.6664, 0.6697, 0.0147], ["N", 0.83, 0.998, 0.0125], ["N", 0.659, 0.1613, 0.0097], ["N", 0.8356, 0.5012, 0.0119], ["N", 0.9937, 0.8304, 0.0158], ["N", 0.9968, 0.3342, 0.0132], ["Ga", 0.1663, 0.6659, 0.055], ["Ga", 0.3327, 0.0004, 0.0535], ["Ga", 0.1671, 0.1669, 0.0536], ["Ga", 0.3334, 0.4994, 0.0527], ["Ga", 0.5006, 0.8335, 0.0557], ["Ga", 0.5009, 0.3325, 0.0526], ["Ga", 0.6667, 0.6674, 0.0544], ["Ga", 0.8326, 0.9985, 0.054], ["Ga", 0.6647, 0.1667, 0.0531], ["Ga", 0.8337, 0.5001, 0.0531], ["Ga", 0.9988, 0.8327, 0.055], ["Ga", 0.0008, 0.3348, 0.0541], ["N", 0.0, 0.5, 0.0671], ["N", 0.1667, 0.8333, 0.0671], ["N", 0.0, 0.0, 0.0671], ["N", 0.1667, 0.3333, 0.0671], ["N", 0.3333, 0.6667, 0.0671], ["N", 0.3333, 0.1667, 0.0671], ["N", 0.5, 0.5, 0.0671], ["N", 0.6667, 0.8333, 0.0671], ["N", 0.5, 0.0, 0.0671], ["N", 0.6667, 0.3333, 0.0671], ["N", 0.8333, 0.6667, 0.0671], ["N", 0.8333, 0.1667, 0.0671], ["Ga", 0.0, 0.5, 0.1076], ["Ga", 0.1667, 0.8333, 0.1076], ["Ga", 0.0, 0.0, 0.1076], ["Ga", 0.1667, 0.3333, 0.1076], ["Ga", 0.3333, 0.6667, 0.1076], ["Ga", 0.3333, 0.1667, 0.1076], ["Ga", 0.5, 0.5, 0.1076], ["Ga", 0.6667, 0.8333, 0.1076], ["Ga", 0.5, 0.0, 0.1076], ["Ga", 0.6667, 0.3333, 0.1076], ["Ga", 0.8333, 0.6667, 0.1076], ["Ga", 0.8333, 0.1667, 0.1076], ["N", 0.1667, 0.6667, 0.1209], ["N", 0.3333, 1.0, 0.1209], ["N", 0.1667, 0.1667, 0.1209], ["N", 0.3333, 0.5, 0.1209], ["N", 0.5, 0.8333, 0.1209], ["N", 0.5, 0.3333, 0.1209], ["N", 0.6667, 0.6667, 0.1209], ["N", 0.8333, 1.0, 0.1209], ["N", 0.6667, 0.1667, 0.1209], ["N", 0.8333, 0.5, 0.1209], ["N", 0.0, 0.8333, 0.1209], ["N", 1.0, 0.3333, 0.1209], ["Ga", 0.1667, 0.6667, 0.1615], ["Ga", 0.3333, 1.0, 0.1615], ["Ga", 0.1667, 0.1667, 0.1615], ["Ga", 0.3333, 0.5, 0.1615], ["Ga", 0.5, 0.8333, 0.1615], ["Ga", 0.5, 0.3333, 0.1615], ["Ga", 0.6667, 0.6667, 0.1615], ["Ga", 0.8333, 1.0, 0.1615], ["Ga", 0.6667, 0.1667, 0.1615], ["Ga", 0.8333, 0.5, 0.1615], ["Ga", 0.0, 0.8333, 0.1615], ["Ga", 1.0, 0.3333, 0.1615], ["N", 0.0, 0.5, 0.1747], ["N", 0.1667, 0.8333, 0.1747], ["N", 0.0, 0.0, 0.1747], ["N", 0.1667, 0.3333, 0.1747], ["N", 0.3333, 0.6667, 0.1747], ["N", 0.3333, 0.1667, 0.1747], ["N", 0.5, 0.5, 0.1747], ["N", 0.6667, 0.8333, 0.1747], ["N", 0.5, 0.0, 0.1747], ["N", 0.6667, 0.3333, 0.1747], ["N", 0.8333, 0.6667, 0.1747], ["N", 0.8333, 0.1667, 0.1747], ["Ga", 0.0, 0.5, 0.2153], ["Ga", 0.1667, 0.8333, 0.2153], ["Ga", 0.0, 0.0, 0.2153], ["Ga", 0.1667, 0.3333, 0.2153], ["Ga", 0.3333, 0.6667, 0.2153], ["Ga", 0.3333, 0.1667, 0.2153], ["Ga", 0.5, 0.5, 0.2153], ["Ga", 0.6667, 0.8333, 0.2153], ["Ga", 0.5, 0.0, 0.2153], ["Ga", 0.6667, 0.3333, 0.2153], ["Ga", 0.8333, 0.6667, 0.2153], ["Ga", 0.8333, 0.1667, 0.2153], ["N", 0.1667, 0.6667, 0.2286], ["N", 0.3333, 1.0, 0.2286], ["N", 0.1667, 0.1667, 0.2286], ["N", 0.3333, 0.5, 0.2286], ["N", 0.5, 0.8333, 0.2286], ["N", 0.5, 0.3333, 0.2286], ["N", 0.6667, 0.6667, 0.2286], ["N", 0.8333, 1.0, 0.2286], ["N", 0.6667, 0.1667, 0.2286], ["N", 0.8333, 0.5, 0.2286], ["N", 0.0, 0.8333, 0.2286], ["N", 1.0, 0.3333, 0.2286], ["H", 0.3333, 1.0, 0.2497], ["H", 0.1667, 0.1667, 0.2497], ["H", 0.3333, 0.5, 0.2497], ["H", 0.5, 0.8333, 0.2497], ["H", 0.6667, 0.6667, 0.2497], ["H", 0.6667, 0.1667, 0.2497], ["H", 0.8333, 0.5, 0.2497], ["H", 0.0, 0.8333, 0.2497], ["H", 1.0, 0.3333, 0.2497], ["N", 0.3136, 0.6447, 0.6232], ["Si", 0.454, 0.9542, 0.6854], ["B", 0.65, 0.6111, 0.851], ["N", 0.1384, 0.6663, 0.8188], ["B", 0.1719, 0.549, 0.7267], ["O", 0.7361, 0.8371, 0.6432], ["N", 0.1306, 0.2427, 0.8728], ["O", 0.8625, 0.3223, 0.7924], ["N", 0.3119, 0.4379, 0.838], ["O", 0.1028, 0.5195, 0.9622], ["O", 0.6597, 0.3177, 0.7152], ["N", 0.73, 0.1636, 0.8389], ["N", 0.0372, 0.6971, 0.8689], ["Si", 0.5532, 0.3856, 0.7939], ["Si", 0.24, 0.3213, 0.9002], ["N", 0.6604, 0.222, 0.6662], ["Si", 0.1939, 0.7016, 0.9517], ["O", 0.5653, 0.0552, 0.709], ["Si", 0.1876, 0.6896, 0.6319], ["Si", 0.0728, 0.3837, 0.9396], ["Si", 0.7323, 0.3945, 0.6564], ["O", 0.2825, 0.0364, 0.8273], ["Si", 0.0709, 0.9154, 0.775], ["O", 0.8224, 0.6941, 0.962], ["O", 0.2453, 0.6265, 0.7494], ["N", 0.5488, 0.9187, 0.663], ["O", 0.7464, 0.3673, 0.9593], ["N", 0.7868, 0.6242, 0.8425], ["B", 0.4704, 0.7594, 0.9535], ["O", 0.2926, 0.1704, 0.9583], ["Si", 0.3382, 0.4313, 0.7309], ["N", 0.0979, 0.7657, 0.9663], ["N", 0.972, 0.9263, 0.8623], ["N", 0.8099, 0.6967, 0.6197], ["N", 0.8077, 0.5832, 0.7191], ["O", 0.1233, 0.4955, 0.8635], ["O", 0.4935, 0.0471, 0.6175], ["Si", 0.6351, 0.4471, 0.7263], ["Si", 0.3933, 0.6844, 0.7663], ["Si", 0.9935, 0.8191, 0.9486], ["O", 0.0333, 0.82, 0.8052], ["Si", 0.0998, 0.0706, 0.8756], ["O", 0.2545, 0.0829, 0.8736], ["Si", 0.3551, 0.5227, 0.6328], ["N", 0.7448, 0.0852, 0.6223], ["Si", 0.0366, 0.2677, 0.7001], ["Si", 0.9373, 0.7668, 0.8564], ["N", 0.5147, 0.0825, 0.7992], ["N", 0.4825, 0.4338, 0.711], ["N", 0.0914, 0.265, 0.9608], ["O", 0.691, 0.9077, 0.8749], ["N", 0.5757, 0.6805, 0.841], ["B", 0.527, 0.5293, 0.7682], ["Si", 0.3539, 0.0742, 0.7964], ["Si", 0.4676, 0.4199, 0.6764], ["O", 0.9188, 0.5489, 0.9187], ["N", 0.5232, 0.52, 0.7979], ["O", 0.8588, 0.2275, 0.7042], ["O", 0.1584, 0.7115, 0.6634], ["O", 0.6368, 0.093, 0.8921], ["O", 0.3988, 0.6822, 0.8798], ["Si", 0.6525, 0.5931, 0.6342], ["Si", 0.9036, 0.4988, 0.7126], ["N", 0.0837, 0.8454, 0.7057], ["O", 0.884, 0.4025, 0.7411], ["O", 0.3771, 0.6485, 0.7996], ["Si", 0.3368, 0.1824, 0.9231], ["B", 0.0933, 0.7455, 0.8096], ["N", 0.1627, 0.1426, 0.9155], ["O", 0.1223, 0.0331, 0.6678], ["O", 0.3318, 0.8276, 0.7029], ["N", 0.662, 0.343, 0.9047], ["Si", 0.2835, 0.1034, 0.6569], ["O", 0.5773, 0.5155, 0.9651], ["O", 0.4358, 0.6847, 0.9299], ["O", 0.9115, 0.3206, 0.9287], ["O", 0.5108, 0.9034, 0.8483], ["N", 0.0484, 0.2724, 0.6658], ["O", 0.5865, 0.5151, 0.8721], ["O", 0.3634, 0.261, 0.668], ["Si", 0.5394, 0.7812, 0.8613], ["Si", 0.8065, 0.3915, 0.9273], ["Si", 0.6573, 0.0279, 0.8628], ["O", 0.2422, 0.9638, 0.7746], ["Si", 0.5864, 0.4503, 0.9015], ["O", 0.9495, 0.9597, 0.6177], ["N", 0.2474, 0.8485, 0.6159], ["Si", 0.5966, 0.1931, 0.8279], ["O", 0.6814, 0.5858, 0.9215], ["Si", 0.5523, 0.1765, 0.8916], ["O", 0.0137, 0.2909, 0.8291], ["Si", 0.6798, 0.9487, 0.6447], ["N", 0.0253, 0.8251, 0.9159], ["O", 0.9943, 0.2475, 0.7563], ["N", 0.0509, 0.0504, 0.7736], ["N", 0.7137, 0.3353, 0.6214], ["N", 0.6536, 0.3695, 0.8198], ["B", 0.1242, 0.3059, 0.644], ["O", 0.0381, 0.5733, 0.6184], ["O", 0.9639, 0.7868, 0.7554], ["O", 0.6012, 0.8095, 0.9645], ["N", 0.1858, 0.431, 0.7159], ["N", 0.5976, 0.4489, 0.7602], ["Si", 0.1153, 0.1301, 0.9496], ["O", 0.2584, 0.292, 0.7504], ["Si", 0.4314, 0.5658, 0.8192], ["N", 0.8871, 0.4541, 0.8397], ["O", 0.399, 0.5128, 0.6648], ["N", 0.1979, 0.6928, 0.9166], ["Si", 0.0898, 0.1726, 0.7504], ["N", 0.0096, 0.9717, 0.9628], ["Si", 0.0448, 0.6954, 0.9041], ["N", 0.0808, 0.5958, 0.7133], ["B", 0.3395, 0.0905, 0.8523], ["O", 0.8652, 0.4661, 0.678], ["B", 0.3422, 0.991, 0.6216], ["O", 0.3625, 0.0193, 0.6689], ["O", 0.7144, 0.132, 0.7588], ["Si", 0.6495, 0.1647, 0.6332], ["N", 0.408, 0.3459, 0.909], ["N", 0.6318, 0.4812, 0.6597], ["B", 0.8455, 0.8386, 0.6266], ["Si", 0.3056, 0.6263, 0.9073], ["N", 0.0613, 0.1339, 0.7143], ["N", 0.3574, 0.7723, 0.9678], ["Si", 0.8679, 0.2769, 0.7609], ["N", 0.2161, 0.3585, 0.6223], ["N", 0.4881, 0.157, 0.8578], ["B", 0.7779, 0.4855, 0.8342], ["N", 0.2082, 0.4451, 0.9157], ["N", 0.5103, 0.56, 0.6165], ["Si", 0.5746, 0.0137, 0.7739], ["Si", 0.878, 0.3058, 0.825], ["B", 0.6886, 0.5988, 0.9493], ["O", 0.8788, 0.866, 0.7068], ["Si", 0.9212, 0.7584, 0.7227], ["Si", 0.1521, 0.3716, 0.8484], ["N", 0.304, 0.0988, 0.622], ["N", 0.4472, 0.5736, 0.7517], ["Si", 0.1654, 0.7529, 0.6961], ["N", 0.4974, 0.8571, 0.7637], ["Si", 0.6973, 0.2034, 0.7], ["Si", 0.0563, 0.5801, 0.8476], ["O", 0.4245, 0.1064, 0.9159], ["O", 0.4061, 0.2378, 0.7925], ["Si", 0.0447, 0.9827, 0.698]]}, "definitions": "The barrier for holes is the channel's valence edge less the insulator's, and that for electrons is the insulator's conduction edge less the channel's. By our own rule, the glass's valence edge passes over one filled level for every 20 anions, which in oxides usually puts it 0.2 to 0.7 eV under the highest, and with nitrogen can put it further. Its conduction edge passes over up to as many empty levels that are spread over fewer than ten atoms.", "run_times": ["r²SCAN and HSE06 on the channel's crystal (4 atoms): 11 s on 16 vCPUs (Intel Xeon).", "melt, quench and vibrations of the glass with PET-MAD, 6 runs (126 atoms): 1,776 to 2,958 s each on 4 vCPUs (AMD EPYC).", "r²SCAN relaxation of the glass in the DFT code, with no result, 2 runs: 561 to 860 s each on 16 vCPUs (Intel Xeon).", "r²SCAN relaxation of the glass in the DFT code, 4 runs (126 atoms): 161 to 242 s each on 16 vCPUs (Intel Xeon).", "levels of the glass in the DFT code, once with HSE06 and twice with dielectric-dependent PBE0, 4 runs (126 atoms): 250 to 568 s each on 16 vCPUs (Intel Xeon).", "melt and quench of the insulator on the channel with PET-MAD, 10 runs (314 atoms): 845 to 1,310 s each on 16 vCPUs (AMD EPYC, Intel Xeon).", "r²SCAN relaxation of the stack in the DFT code, 10 runs (404 atoms): 379 to 2,230 s each on 16 vCPUs (Intel Xeon)."]}